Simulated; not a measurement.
{"formula": "C7H3N2NaO6", "space_group": "P3_121", "property": "lattice thermal conductivity", "of": {"temperature_K": 300}, "method": {"name": "the phonons' Boltzmann equation with three-phonon, four-phonon and isotope scattering, and wave-like tunnelling between branches, on forces from r²SCAN+rVV10", "program": "The DFT code, phono3py 4.13 and FourPhonon 1.3, with our own scripts for the force constants", "known_error": "In our tests near 300 K, some in PBEsol, crystals that were too anharmonic for this method or had imaginary modes came out at 0.3 to 4 times the measured value."}, "notes": ["An element's sites are numbered in the order in which the structure lists them.", "Wavevectors q are in the reciprocal axes of the conventional cell.", "The remaining notes are on the crystal's structure and ground state.", "The gap in r²SCAN+rVV10 is typically 20 to 30% too narrow, by our tests."], "caution": "Some of these results are doubtful; see the notes after them.", "structure": {"cell": {"a": 10.642, "c": 6.269}, "sites": [["Na", "3a", 0.1285, 0, "1/3"], ["C", "3b", 0.2, 0, "5/6"], ["C", "3b", 0.3421, 0, "5/6"], ["C", "3b", 0.6066, 0, "5/6"], ["C", "6c", 0.0723, 0.574, 0.3212], ["C", "6c", 0.0732, 0.4443, 0.325], ["O", "6c", 0.0667, 0.1801, 0.316], ["O", "6c", 0.1664, 0.8034, 0.4636], ["O", "6c", 0.1914, 0.6442, 0.6445], ["N", "6c", 0.1491, 0.6813, 0.4882], ["H", "3b", 0.708, 0, "5/6"], ["H", "6c", 0.1307, 0.4228, 0.4488]], "relaxed_in": "r²SCAN+rVV10", "starting_structure": "a measured one from the Crystallography Open Database"}, "values": {"conductivity_W_per_m_K": null}, "ground_state": {"method": "r²SCAN+rVV10", "program": "dft", "energy_above_hull_meV_per_atom": 509, "magnetic_order": "none"}, "notes_on_the_results": {"notes": ["The conductivity isn't settled, since the calculation gives its phonons a mean width of 29.8% of their frequencies, counting none as over 100%, which is too wide for the method, whose limit is 8%. That width may be the method's error, since the crystal has stiff bonds, with phonons up to 3244 cm⁻¹, and where such bonds swing, as in a molecular ion, this method can overstate four-phonon scattering. Without four-phonon scattering, whose calculated rates are unsure once they are so high, the mean width would be 4.3%. The fitted force constants give no imaginary phonon.", "The solution itself came to 1.18 W/(m K), as a mean over directions. That and the figures below may be far off, and count as no values. In our tests, crystals that were too anharmonic mostly came out at 0.4 to 0.9 times their measured conductivities, but CuI at 4 times. The force constants were fitted to the forces in 48 randomly displaced supercells, with Born charges found by perturbation theory with r²SCAN.", "By direction, the solution came to 1.10 W/(m K) in the plane of a and b, and 1.35 along c.", "The heat capacity is 1.84 MJ/(m³ K). In displacements as large as classical thermal motion's, the cubic forces are 12% of the harmonic ones. The strongest bonds set that figure, which says little of a loosely held atom. Over all the modes, most of which carry little heat, the phonons' widths are on average 29.8% of their frequencies, and would be 4.3% without four-phonon scattering. Four-phonon collisions make 44% of the scattering of those that carry the heat.", "Half of the heat is carried by phonons below 32 cm⁻¹, and nine tenths below 221, in a spectrum that reaches 3244 and whose widest gap runs from 1664 to 3213. Half is carried by free paths of over 1.0 nm, in modes that hold 0.62% of the heat capacity. Half is carried by phonons that are faster than 1.3 km/s, and half by those that live longer than 0.69 ps. These medians follow whichever modes still carry the heat, so more scattering can raise them.", "By frequency, in steps of 50 cm⁻¹ from zero, the shares of the heat are 61, 5, 10, 10, 8 and 4%, with 2% above 300. By branch, counted from the lowest at each wavevector, the first 6 carry 33, 15, 13, 0, 0 and 0%, and the other 165 together 39%.", "These are the 8 modes with the largest shares of the heat on this mesh of 63 wavevectors, each with its number of equivalent wavevectors, its frequency, speed and lifetime, and their joint share: branch 3 at q = (0, 0, 1/7), ×2, 29 cm⁻¹, 3.1 km/s, 2.2 ps, 12.4%; branch 1 at q = (0, 0, 1/7), ×2, 20 cm⁻¹, 2.7 km/s, 2.2 ps, 9.3%; branch 1 at q = (1/3, 0, 1/7), ×6, 33 cm⁻¹, 1.5 km/s, 1.6 ps, 9.1%; branch 2 at q = (1/3, 0, 0), ×6, 31 cm⁻¹, 2.1 km/s, 0.57 ps, 7.6%; branch 1 at q = (0, 1/3, 1/7), ×6, 28 cm⁻¹, 1.2 km/s, 1.7 ps, 6.1%; branch 1 at q = (1/3, 0, 0), ×6, 27 cm⁻¹, 1.7 km/s, 0.65 ps, 5.5%; branch 2 at q = (0, 0, 1/7), ×2, 20 cm⁻¹, 2.3 km/s, 1.3 ps, 3.9%; branch 2 at q = (0, 1/3, 1/7), ×6, 29 cm⁻¹, 1.3 km/s, 0.36 ps, 1.5%. The modes nearest Γ also stand for the longer waves that the mesh misses, so their shares, and those of the lowest frequencies, depend on the mesh. The four-phonon rates are sampled at random, so the lifetime and share of a mode that is scattered mostly that way can be far off.", "It would be 8% higher without four-phonon scattering, the same with one isotope of each element, and the same by relaxation times. Tunnelling between modes gives 96% of it, or 1.1 W/(m K), which is left out of the shares of the heat above. In grains of 100 nm, whose walls scatter every phonon, it is 1.18 W/(m K), or 100% as much. That includes 1.1 W/(m K) of tunnelling, which was calculated again with the walls' scattering added to the modes' widths. Of the heat in those grains, tunnelling aside, half is carried below 32 cm⁻¹ and nine tenths below 223, and the lowest three branches carry 60%. With tunnelling, the conductivity within such a grain is 1.10 W/(m K) along a, 1.10 along b and 1.35 along c. Tunnelling isn't calculated again for the mean values without four-phonon scattering and with one isotope of each element, but is held at 1.1 W/(m K).", "By the fitted force constants, the lowest optical mode at Γ is 46 cm⁻¹, with 56% of its kinetic energy on O (22% on O3 and 21% on O2), 19% on C and 15% on N; and the lowest mode of the waves that double the cell, at M, is 31 cm⁻¹, with 53% of its kinetic energy on O (30% on O3 and 14% on O2), 26% on C and 13% on N. Under 40 cm⁻¹ the fit can be off by tens of cm⁻¹, and can hide a weak instability. A mode can be low because its atoms are heavy, so these shares needn't show which atom is held most loosely.", "At 300 K its phonons are strongly damped. Heat then also shifts their frequencies, which is left out, and can change the value by a third or more. The widths and the four-phonon share may be too high, and the conductivity too low, since the crystal has stiff bonds, with phonons up to 3244 cm⁻¹, and where such bonds swing, as in a molecular ion, this method can overstate four-phonon scattering. Hydrogen's zero-point motion is large, and its effect on the force constants is left out. In our test, r²SCAN gave LiH 1.5 times its measured conductivity, and NaH 3 times a pressed pellet's.", "A separate calculation of its harmonic spectrum, by frozen waves, found no imaginary mode at its own wavevectors."]}, "run_times": {"this_property": ["Drawing of randomly displaced supercells: 7 s on 4 vCPUs (AMD EPYC).", "r²SCAN+rVV10 single point, 52 runs: from 13 s (171 atoms, 2 k-points) to 92 s (285 atoms, 4 k-points) on 16 vCPUs (Intel Xeon), summing to 32 min.", "r²SCAN DFPT permittivity and Born charges with their ground state (57 atoms, 36 k-points, further k-points of its own for the field's response): 30 s on 16 vCPUs (Intel Xeon).", "phono3py and FourPhonon, phonon Boltzmann transport with three-phonon scattering and randomly sampled four-phonon processes, after a fit of force constants to given forces (57 atoms, 63 three-phonon q-points): 12 min on 16 vCPUs (AMD EPYC).", "Together these used 12 vCPU-hours."]}}